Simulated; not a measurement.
{"material": "amorphous Zn₆₅In₁₄Ge₁₃Si₈ oxide", "nominal_atomic_percent": {"Ge": 5.7, "In": 6.14, "O": 56.14, "Si": 3.51, "Zn": 28.51}, "how_its_cells_were_made": "The learned potential PET-MAD-S 1.6 cooled 6 melts of about 99 atoms (starting temperature 2500 to 2800 K) at 55 to 61 K/ps, with its pressure corrected to DFT's, to 45% of their starting temperature, and then to 300 K in a few ps. VASP, in r²SCAN+rVV10 without spin, then relaxed each glass's atoms and volume at 0 K. Springs kept the hot anions from pairing. So fast a quench leaves more disorder than a real glass has, and the composition may really crystallise or unmix.", "cells": 6, "density": {"method": "The volume that VASP's r²SCAN+rVV10 gave after the learned potential's quench.", "known_error": "It was 4% from the measured density (root mean square) in 45 oxide glasses and dense films.", "g_per_cm3": 5.38}, "thermal_conductivity": {"method": "Calculated by the harmonic theory of Allen and Feldman, in r²SCAN+rVV10 without spin, by our plane-wave PAW DFT code. That relaxed each cell's atoms again at its volume, to 0.003 eV/Å, and found its force constants by perturbation theory, at 500 eV and Γ. They were interpolated to 4×4×4 wavevectors, with the long-ranged forces of the Born charges. A mode's diffusivity sums its couplings to the others by the heat flux, and we gave that sum's delta function a Gaussian's standard deviation of 0.97 to 1.1 meV, which is four spacings of the lower half of the modes. The modes have Bose–Einstein statistics, and the structure is frozen at every temperature. Anharmonicity, the long free paths of sound waves, any electrons' heat and a film's interfaces are left out.", "known_error": "It usually reads low, and it failed its check on films. For about 55 bulk oxide glasses at room temperature, it gave a median 0.8 of the measured value, and 0.65 to 1.1 for eight in ten. About a quarter of those were measured as diffusivities, which we multiplied by our own heat capacities. For 19 oxide and nitride films the median was 0.8 too, but that range was 0.5 to 1.6, and it predicted the changes between one laboratory's films no better than assuming none. In–Zn and In–Ga–Zn oxides read 0.45 to 0.75, and no oxide of Hf or Zr could be checked. Other temperatures are nearly unchecked, and the cold values can be much lower still, as Si₃N₄'s was at 100 K.", "numerical_tests": "In tests on three to fourteen oxide cells each, other k-points, a higher cutoff or HSE06 moved the value at 300 K by under 2%. Twice the atoms moved Al₂O₃'s by 2%, and SiO₂'s by −1 ± 8%. VASP's force constants, with our own sum, agreed within 3% in two cells.", "cautions": ["Some of these results are doubtful; see the notes after them."], "at_300_k_w_per_m_k": 0.723, "its_standard_error_over_the_cells": 0.009, "by_cell_at_300_k_w_per_m_k": {"1": 0.71, "2": 0.721, "3": 0.692, "4": 0.757, "5": 0.732, "6": 0.723}, "thermal_diffusivity_at_300_k_mm2_per_s": 0.28, "by_temperature_w_per_m_k": {"100 K": 0.443, "150 K": 0.562, "200 K": 0.638, "250 K": 0.688, "300 K": 0.723, "400 K": 0.764, "500 K": 0.787, "600 K": 0.8}, "notes_on_the_results": {"cautions": ["In cell 2, the Bragg reflections are near or over our limit for a glass, so there may be some crystalline order."]}}, "minimum_thermal_conductivity": {"method": "Cahill and Pohl's formula, for comparison, with the speeds of sound from Voigt's averages of VASP's r²SCAN+rVV10 elastic constants. For those a learned potential proposed how the ions follow a strain.", "known_error": "For about 75 oxides and nitrides, the value at 300 K was a median 1.0 times the measured one, and 0.7 to 1.6 for eight in ten. Such cells' Young's moduli average about a fifth under the measured ones, so the speeds are probably a tenth low.", "longitudinal_and_transverse_speeds_km_per_s": [5.07, 2.58], "at_300_k_w_per_m_k": 0.95, "at_high_temperature_w_per_m_k": 1.1}, "thermodynamics": {"method": "Our harmonic sums over the same r²SCAN+rVV10 modes of our DFT code, at constant volume.", "known_error": "They weren't checked against measurements. They leave out anharmonicity, expansion, the glass transition and the configurational entropy.", "heat_capacity_j_per_g_k": {"100 K": 0.223, "150 K": 0.317, "200 K": 0.388, "250 K": 0.441, "300 K": 0.48, "400 K": 0.531, "500 K": 0.561, "600 K": 0.579}, "vibrational_entropy_at_300_k_j_per_k_and_mole_of_atoms": 21.7, "zero_point_energy_mev_per_atom": 66.1}, "vibrations": {"method": "Our sums over the same harmonic r²SCAN+rVV10 modes and Allen–Feldman diffusivities of our DFT code, with the cells pooled. A participation ratio is 1 where all atoms share a mode's energy equally.", "known_error": "They weren't checked against measurements. In four cells of various glasses, VASP's wavenumbers agreed within about 5 cm⁻¹ (root mean square). So small a cell describes the lowest band poorly, and overstates a localised mode's participation ratio.", "columns": ["per cent of the modes", "their mean diffusivity in mm²/s", "per cent of the conductivity at 300 K", "their mean participation ratio at Γ", "per cent of the infrared intensity at Γ, by the Born charges of every cell"], "by_wavenumber_per_cm": {"0 to 100": [11.7, 0.494, 26.8, 0.3, 1.3], "100 to 200": [22.6, 0.364, 37.0, 0.36, 5.5], "200 to 300": [15.2, 0.229, 14.5, 0.37, 9.7], "300 to 400": [11.6, 0.165, 7.1, 0.27, 18.8], "400 to 500": [11.9, 0.197, 7.5, 0.24, 21.0], "500 to 600": [11.3, 0.169, 5.2, 0.2, 13.3], "600 to 700": [5.3, 0.084, 1.0, 0.09, 5.6], "700 to 800": [4.2, 0.059, 0.4, 0.05, 8.1], "800 to 900": [3.2, 0.043, 0.2, 0.05, 6.2], "900 to 1000": [2.2, 0.065, 0.1, 0.05, 8.2], "1000 to 1100": [0.7, 0.046, 0.0, 0.03, 2.1], "1100 to 1200": [0.1, 0.016, 0.0, 0.03, 0.2]}}, "dielectric_response": {"method": "Perturbation theory in r²SCAN+rVV10 by our DFT code, on a shifted 2×2×2 mesh, with the ions' part from the harmonic modes at Γ. One soft mode can dominate that part in a cell, so these are medians over every cell.", "known_error": "These weren't themselves checked against measurements. In 356 oxide cells both constants were a median 2% above those of a method in VASP, whose static constant erred by about 25% against measured oxides. That one was 1.6 to 1.8 times too high for five of nine films with much La or Zr, and only 0.4 to 0.6 of the four highest measured constants, those of Nb₂O₅, SrTa₂O₆, LaLuO₃ and a bismuth borate.", "electronic_dielectric_constant": 3.84, "static_dielectric_constant": 11.6, "mean_born_charges_e": {"Ge": 3.33, "In": 3.2, "O": -1.97, "Si": 3.19, "Zn": 2.12}}, "run_times": ["r²SCAN+rVV10 relaxation, perturbation theory with a field and Allen–Feldman sums in our DFT code, 6 runs (98 to 103 atoms): 577 to 752 s each on 16 vCPUs (AMD EPYC)."]}